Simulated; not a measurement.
{"formula": "SeO2", "space_group": "P4_2/mbc", "property": "Seebeck coefficient against doping and temperature", "of": {"carriers": "holes"}, "method": {"name": "Boltzmann equation at a constant relaxation time, on r²SCAN's bands with spin–orbit coupling and without rVV10", "program": "The DFT code and BoltzTraP2 26.3.1", "known_error": "In our only tests with gaps over 1 eV in r²SCAN, on three oxides and TiCoSb, whose gaps reach 2.2 eV, it fell short of all 14 measured coefficients, typically by a third. Our checks add no k-points between the lines that a note describes, so a value can occasionally be off by several times what they show, above all where many bands cross near an edge, as in a supercell."}, "notes": ["Each mass is that of one parabolic band with as many holes and the same conductivity or Seebeck coefficient.", "The values without an axis are for grains of all orientations side by side.", "While one sign of carrier conducts, the coefficient depends on how the relaxation time changes with energy, and not on its length. The second set of values has scattering in proportion to the density of states, which in doped crystals missed measurements by more, nearly always falling short, and sometimes had the wrong sign.", "Doping only moves the Fermi level in the static crystal's bands, which is crude at 10²¹ per cm³. Phonon drag and polarons are left out, and whether the crystal can be so doped or so heated isn't calculated.", "The remaining notes are on the crystal's structure and ground state.", "The gap in r²SCAN+rVV10 is typically 20 to 30% too narrow, by our tests."], "caution": "Some of these results are doubtful; see the notes after them.", "structure": {"cell": {"a": 8.283, "c": 5.065}, "sites": [["Se", "8h", 0.1352, 0.207, 0], ["O", "8g", 0.3622, 0.8622, 0.25], ["O", "8h", 0.0586, 0.8278, 0]], "relaxed_in": "r²SCAN+rVV10", "starting_structure": "a calculated one from the Materials Project"}, "values": {"net_doping_per_cm3": [1e+18, 1e+19, 1e+20, 1e+21], "seebeck_coefficient_microvolt_per_K": {"300 K": [623, 425, 234, 85], "600 K": [722, 524, 328, 151], "900 K": [779, 581, 384, 196]}, "seebeck_coefficient_with_scattering_by_density_of_states_microvolt_per_K": {"300 K": [569, 371, 181, 38], "600 K": [656, 457, 262, 85], "900 K": [710, 512, 315, 128]}, "seebeck_coefficient_by_axis_microvolt_per_K": {"a": {"300 K": [627, 430, 238, 91], "600 K": [731, 533, 337, 161], "900 K": [789, 591, 394, 205]}, "c": {"300 K": [612, 414, 222, 66], "600 K": [694, 495, 299, 115], "900 K": [742, 543, 346, 155]}}, "conductivity_over_relaxation_time_1e18_per_ohm_m_s": {"300 K": [0.016, 0.16, 1.6, 14], "600 K": [0.014, 0.14, 1.4, 12], "900 K": [0.011, 0.11, 1.1, 10]}, "conductivity_over_relaxation_time_by_axis_1e18_per_ohm_m_s": {"a": {"300 K": [0.017, 0.17, 1.7, 16], "600 K": [0.016, 0.16, 1.5, 14], "900 K": [0.013, 0.13, 1.3, 12]}, "c": {"300 K": [0.014, 0.14, 1.3, 9.8], "600 K": [0.01, 0.1, 0.97, 7.5], "900 K": [0.0069, 0.069, 0.68, 5.5]}}, "fermi_level_below_the_valence_band_top_eV": {"300 K": [-0.12, -0.06, 0.0, 0.12], "600 K": [-0.31, -0.19, -0.06, 0.09], "900 K": [-0.52, -0.34, -0.16, 0.04]}, "conductivity_mass_in_electron_masses": {"300 K": [1.7, 1.7, 1.8, 2.0], "600 K": [2.1, 2.1, 2.1, 2.4], "900 K": [2.5, 2.5, 2.6, 2.8]}, "seebeck_mass_in_electron_masses": {"300 K": [2.7, 2.7, 2.8, 3.0], "600 K": [2.9, 2.9, 3.0, 3.1], "900 K": [3.0, 3.0, 3.1, 3.1]}, "highest_power_factor_over_relaxation_time_1e10_W_per_m_K2_s": {"300 K": 11, "600 K": 27, "900 K": 38}, "doping_at_that_power_factor_per_cm3": {"300 K": 4e+20, "600 K": 1e+21, "900 K": 1e+21}, "seebeck_coefficient_at_that_power_factor_microvolt_per_K": {"300 K": 130, "600 K": 151, "900 K": 196}, "gap_of_these_bands_eV": 4.04}, "ground_state": {"method": "r²SCAN+rVV10", "program": "dft", "energy_above_hull_meV_per_atom": 0, "magnetic_order": "none"}, "notes_on_the_results": {"notes": ["The bands have a gap of 4.04 eV, against a gap of 4.05 eV without spin–orbit coupling.", "Within 0.3 eV of their top, the valence bands have maxima at Z (one valley, shared by 2 bands) and at a point near k = (0.33, 0.04, 0.5) (4 valleys, 0.25 eV lower). Here k is in the reciprocal axes of the conventional cell. Valleys with a barrier of under 15 meV between them count as one. Where two bands cross, the interpolation can make the crossing look like a valley.", "The sums count the calculated bands' states within 1.2 eV of the band edges, with BoltzTraP2's limit on the Fermi function's argument (fd._FD_XMAX) set to 60. For the second set, our script finds the mean squared velocity at each energy in bins of 0.005 meV, on up to eight randomly shifted k-meshes.", "BoltzTraP2 interpolated the bands from 261 k-points that symmetry leaves distinct, and misses further points near the edges by about 2 meV. The crystal's lattice planes lie up to 8.3 Å apart, so each k-point near a band edge was put on a line of 16 across the zone, at right angles to those planes. As a check, the sums were repeated with lines of half as many, with other random shifts. That changes the given tables of Seebeck coefficients and conductivities by 4% or less, with a coefficient's size taken as at least 86 μV/K and at most 500.", "The highest power factor is sought among the dopings of 10¹⁷ to 10²¹ per cm³ that give the coefficient the carriers' own sign, and leave the Fermi level within 0.5 eV of the gap. At 600 and 900 K it is still rising at one of those limits.", "The remaining notes are on the crystal's structure and ground state.", "The crystal's relaxation began in space group Pbam with 24 atoms in the primitive cell, and ended within 0.03 Å of the higher symmetry of space group P4_2/mbc."]}, "run_times": {"this_property": ["r²SCAN single point, 2 runs (24 atoms): 7 s (24 k-points) and 12 s (128 k-points) on 4 vCPUs (AMD EPYC).", "r²SCAN single point with band energies (24 atoms, 24 k-points, bands at 38 k-points): 9 s on 16 vCPUs (AMD EPYC).", "r²SCAN single point with band energies (24 atoms, 24 k-points, bands at 10 k-points): 7 s on 4 vCPUs (AMD EPYC).", "r²SCAN+SOC single point with band energies, 5 runs (24 atoms, 24 k-points): from 18 s (bands at 18 k-points) to 5.0 min (bands at 92 k-points) on 16 vCPUs, summing to 8.2 min.", "BoltzTraP2, band interpolation and Boltzmann transport, 2 runs (24 atoms, 25 bands): 22 s (137 irreducible k-points) and 23 s (261 irreducible k-points) on 4 vCPUs (AMD EPYC).", "BoltzTraP2, band interpolation and search for valleys (24 atoms, 25 bands, 83 irreducible k-points): 3 s on 4 vCPUs (AMD EPYC).", "Together these used 2.3 vCPU-hours."]}}